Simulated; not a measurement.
{"material": "amorphous SiO₂/largely crystalline HfO₂ with an oxide layer of 50% Ge and 50% Pm", "family": "dipole layers between amorphous silica and largely crystalline hafnia", "design": {"dopant": "Pm", "codopant": "Ge", "share": 50}, "added_cations_1e14_per_cm2": {"Ge": 3.63, "Pm": 3.63}, "method": "Learned potentials made this structure. NEP89 quenched the two films, and PET-MAD relaxed them, and then, with every mass set to 25 u, melted the middle of the stack at 5000 K, held it at 3200 K for 4.5 ps, cooled it to 1400 K in 9 ps and then to 100 K, and relaxed it. r²SCAN in our DFT code at 500 eV (PAW, Γ point, dipole correction) then relaxed it for up to 12 steps, towards 0.12 eV/Å. Atoms tagged 0 stayed where the potentials put them, and those tagged 2 moved as one body. The undoped stacks' and crystalline oxides' values were calculated beforehand in our DFT code, with the same PAW files. A threshold shift is the vacuum step of a blank, which is the same stack with a layer of HfO₂, less this stack's. The learned potential is poor for open 4f shells, so it melted La in place of Pm, and only the DFT relaxation tells the two apart. There Pm is trivalent, with its 4f electrons held in the core, so their levels are left out of the gap.", "check_against_measurements": "This method missed its check: for six elements, differences between mean shifts were 0.32 V off, where 0.25 was allowed and predicting no change gives 0.44. That supports a large change's direction, and not its size. The other quantities are unchecked. No measured shift was compared for Ge. No measured shift was compared for Pm.", "limits": "There is no silicon channel, gate metal or fixed charge, and the layer was put at the interface by hand. The potentials have no explicit long-range electrostatics. PET-MAD's energies favour large dipoles more than r²SCAN's do, so it probably exaggerates differences between layers. The slab's free faces can set its gap. The melt's height is fixed by an assumed volume for each oxide, which the added thickness mostly repeats.", "note": "This is one small glass. Its step scatters from glass to glass by 0.6 to 1.2 V, depending on the layer, so only the mean of many is a prediction. A state's shares are as our DFT code divides it among the atoms, and another division would give other shares.", "caution": "Some of these results are doubtful; see the notes after them.", "zero_of_the_shifts": "The blank only adds HfO₂ to HfO₂, which should shift nothing, yet its vacuum step lies 0.26 ± 0.05 V from that of the stack with no layer, for an unknown cause. So the zero of these shifts is unsure by about that much, and those from the blank were mostly more negative than the measured ones. This layer's mean shift is negative from the blank and positive from the stack with no layer, so the calculation doesn't show which way it moves a threshold.", "threshold_shift_of_all_cells_V": {"mean": -0.233, "standard_error": 0.072, "cells": 126, "mean_from_the_stack_with_no_layer": 0.036}, "r2SCAN": {"vacuum_step_hafnia_less_silica_eV": -0.907, "slab_gap_eV": 3.62, "highest_filled_state_shares": {"O": 0.94, "Si": 0.0, "Hf": 0.05, "Pm": 0.01, "Ge": 0.0}, "lowest_empty_state_shares": {"O": 0.51, "Si": 0.03, "Hf": 0.22, "Pm": 0.04, "Ge": 0.2}, "threshold_shift_V": -0.593, "largest_force_left_eV_per_angstrom": 0.103, "dopants": {"Ge": {"effective_coordination_number": 4.57, "oxygen_bond_angstrom": 1.802, "share_of_its_oxygens_on_Si": 0.28, "share_of_its_oxygens_on_Hf": 0.61}, "Pm": {"effective_coordination_number": 5.49, "oxygen_bond_angstrom": 2.388, "share_of_its_oxygens_on_Si": 0.36, "share_of_its_oxygens_on_Hf": 0.76}}, "Si_O_Si_bridges": 42, "oxygens_on_one_Si": 12, "O_O_bonds": 0}, "structure_from_the_learned_potentials": {"cell_angstrom": [10.5, 10.5, 29.0], "elements": "O Si O O O O Si O O O Si O O O Si O O Si O Si O Si O O O Si O Si Si O Si Si O O O O Si O O O O O Si O O O O O Si Si Si Si O O O O O O O O Si O O Si Si Si O O Si O Si O O Hf O Hf Hf Hf Hf O Hf O Hf Hf O O Hf O Hf O Hf O Hf O O Hf O O O Hf O Hf O O O O O O O O O O Hf O O O O O O O O O O O Hf Hf Hf O Hf O O Hf O O O O Hf O Hf O Hf O O O Pm Ge O Ge Pm O O O O Ge Pm O O O O Pm O O O O O Ge", "tags": "0101000010011010010001010111010000100011110111101101010110111110100100111122112212211212121122221111122122211221212221111222122111121211122221211111111111111111111111", "positions_angstrom": [[2.121, 7.28, 5.079], [6.89, 8.684, 9.72], [10.264, 1.556, 7.814], [7.032, 0.221, 12.28], [2.691, 8.242, 7.568], [8.355, 8.876, 6.633], [4.831, 10.38, 5.962], [0.05, 10.174, 5.853], [3.09, 4.339, 13.468], [6.27, 8.581, 8.201], [0.687, 0.964, 6.59], [1.777, 10.358, 11.545], [1.699, 2.495, 9.461], [10.127, 7.461, 5.45], [0.519, 10.36, 12.598], [0.096, 8.623, 7.866], [5.405, 4.219, 6.228], [4.81, 5.332, 9.964], [1.073, 3.748, 7.418], [0.381, 2.865, 8.573], [3.674, 9.359, 5.384], [9.271, 3.424, 11.015], [3.021, 3.514, 5.555], [7.827, 10.028, 9.902], [0.8, 4.905, 5.095], [6.244, 1.404, 16.53], [8.592, 4.544, 14.707], [5.716, 9.782, 12.251], [0.868, 6.426, 5.662], [5.983, 5.489, 11.064], [1.425, 3.586, 5.843], [3.498, 0.993, 8.185], [4.831, 1.484, 5.488], [4.603, 10.494, 7.555], [8.37, 2.059, 10.997], [6.742, 6.724, 6.471], [9.913, 8.779, 6.403], [4.023, 2.496, 7.787], [3.55, 0.685, 9.762], [1.746, 4.762, 10.651], [7.82, 8.853, 15.716], [7.812, 6.78, 12.663], [6.857, 8.356, 6.715], [3.728, 6.446, 10.455], [1.906, 6.726, 12.359], [9.801, 3.57, 9.486], [8.479, 4.843, 11.181], [1.055, 6.288, 7.281], [2.133, 6.351, 10.836], [7.469, 6.154, 11.251], [1.317, 7.613, 8.171], [0.806, 8.375, 14.854], [0.813, 2.128, 5.44], [0.582, 8.929, 13.358], [2.126, 0.716, 7.332], [4.348, 0.165, 12.198], [2.744, 2.302, 11.676], [6.137, 9.443, 5.719], [9.65, 10.396, 11.743], [1.35, 7.253, 9.74], [3.117, 0.704, 11.31], [10.398, 3.454, 12.184], [4.109, 3.869, 10.101], [5.452, 5.758, 6.842], [8.239, 0.448, 11.204], [3.242, 7.932, 6.05], [4.287, 6.706, 6.235], [5.747, 8.85, 10.902], [4.372, 2.923, 6.244], [5.309, 5.519, 8.448], [2.602, 3.414, 10.441], [7.646, 7.264, 10.042], [3.018, 1.928, 14.455], [8.17, 5.722, 18.419], [2.492, 3.437, 21.9], [4.242, 4.851, 22.386], [1.53, 2.946, 13.518], [10.16, 0.995, 18.878], [4.241, 10.099, 22.4], [5.996, 5.963, 22.106], [5.757, 7.442, 19.868], [9.49, 3.434, 21.904], [0.741, 4.849, 22.386], [2.276, 5.726, 19.616], [2.648, 2.991, 16.682], [2.491, 0.711, 22.104], [9.557, 8.408, 19.776], [4.24, 8.725, 23.871], [2.394, 9.137, 19.506], [7.738, 3.476, 23.859], [3.992, 3.575, 15.26], [7.269, 4.411, 17.142], [9.492, 2.183, 23.488], [2.491, 8.685, 21.916], [4.238, 3.479, 23.857], [0.743, 10.097, 22.4], [5.061, 7.778, 15.946], [0.498, 9.977, 20.237], [0.314, 1.956, 17.272], [1.0, 3.974, 17.035], [3.65, 7.315, 19.095], [7.744, 4.849, 22.39], [0.741, 6.283, 23.917], [6.118, 5.975, 18.647], [4.242, 1.04, 23.916], [5.989, 3.439, 21.902], [5.989, 8.687, 21.916], [2.362, 3.797, 18.933], [5.56, 0.099, 15.81], [0.742, 1.039, 23.918], [0.744, 3.478, 23.857], [8.06, 4.604, 20.16], [2.492, 7.43, 23.495], [7.828, 10.064, 20.343], [7.747, 6.283, 23.92], [9.491, 0.706, 22.108], [5.994, 0.712, 22.106], [0.534, 4.905, 20.392], [4.625, 1.823, 19.895], [4.207, 9.759, 20.328], [0.971, 7.552, 19.722], [9.493, 5.961, 22.102], [9.49, 8.683, 21.915], [4.242, 6.284, 23.915], [6.033, 0.12, 19.645], [7.74, 10.097, 22.402], [5.992, 2.187, 23.487], [0.562, 2.292, 20.187], [2.627, 2.235, 20.037], [7.448, 2.033, 15.643], [2.198, 0.668, 18.843], [2.492, 2.188, 23.486], [4.147, 5.024, 20.328], [2.49, 5.964, 22.101], [7.883, 7.259, 19.96], [9.833, 4.411, 18.267], [3.316, 7.216, 16.911], [7.742, 1.038, 23.921], [9.493, 7.43, 23.495], [0.742, 8.725, 23.871], [5.994, 7.432, 23.497], [9.418, 9.688, 18.1], [7.737, 8.723, 23.873], [0.765, 4.035, 15.02], [2.195, 0.722, 16.369], [9.336, 8.6, 16.593], [9.301, 7.27, 17.779], [9.691, 3.606, 19.984], [3.933, 6.456, 13.63], [5.821, 4.122, 14.56], [0.67, 1.075, 13.626], [0.288, 9.535, 15.919], [3.739, 5.541, 15.762], [6.116, 9.002, 15.356], [5.787, 3.626, 19.104], [6.657, 1.096, 18.056], [5.982, 8.905, 18.658], [8.701, 2.197, 19.399], [1.864, 5.896, 17.605], [9.763, 5.748, 13.439], [2.564, 9.015, 17.501], [10.109, 7.331, 15.241], [2.305, 7.82, 15.09], [5.675, 8.856, 13.602], [5.114, 2.543, 16.707], [7.272, 3.807, 15.482]]}, "structure_after_r2SCAN": {"cell_angstrom": [10.5, 10.5, 29.0], "elements": "O Si O O O O Si O O O Si O O O Si O O Si O Si O Si O O O Si O Si Si O Si Si O O O O Si O O O O O Si O O O O O Si Si Si Si O O O O O O O O Si O O Si Si Si O O Si O Si O O Hf O Hf Hf Hf Hf O Hf O Hf Hf O O Hf O Hf O Hf O Hf O O Hf O O O Hf O Hf O O O O O O O O O O Hf O O O O O O O O O O O Hf Hf Hf O Hf O O Hf O O O O Hf O Hf O Hf O O O Pm Ge O Ge Pm O O O O Ge Pm O O O O Pm O O O O O Ge", "tags": "0101000010011010010001010111010000100011110111101101010110111110100100111122112212211212121122221111122122211221212221111222122111121211122221211111111111111111111111", "positions_angstrom": [[2.121, 7.28, 5.079], [6.833, 8.741, 9.724], [10.264, 1.556, 7.814], [6.886, 0.248, 12.264], [2.691, 8.242, 7.568], [8.355, 8.876, 6.633], [4.831, 10.38, 5.962], [0.05, 10.174, 5.853], [2.846, 4.408, 13.496], [6.27, 8.581, 8.201], [0.687, 0.964, 6.59], [1.629, 10.462, 11.58], [1.67, 2.541, 9.491], [10.127, 7.461, 5.45], [0.357, 10.434, 12.622], [0.096, 8.623, 7.866], [5.405, 4.219, 6.228], [4.783, 5.346, 9.955], [1.073, 3.748, 7.418], [0.381, 2.865, 8.573], [3.674, 9.359, 5.384], [9.155, 3.465, 10.954], [3.021, 3.514, 5.555], [7.736, 10.103, 9.893], [0.8, 4.905, 5.095], [5.802, 1.419, 16.466], [8.283, 4.477, 14.766], [5.564, 9.809, 12.196], [0.868, 6.426, 5.662], [5.963, 5.49, 11.03], [1.425, 3.586, 5.843], [3.498, 0.993, 8.185], [4.831, 1.484, 5.488], [4.603, 10.494, 7.555], [8.171, 2.157, 10.948], [6.742, 6.724, 6.471], [9.913, 8.779, 6.403], [4.023, 2.496, 7.787], [3.457, 0.695, 9.761], [1.707, 4.815, 10.71], [7.428, 9.012, 15.587], [7.702, 6.787, 12.685], [6.857, 8.356, 6.715], [3.701, 6.469, 10.395], [1.922, 6.86, 12.345], [9.758, 3.563, 9.452], [8.463, 4.93, 11.147], [1.055, 6.288, 7.281], [2.127, 6.408, 10.846], [7.408, 6.208, 11.249], [1.317, 7.613, 8.171], [0.449, 8.371, 14.8], [0.813, 2.128, 5.44], [0.356, 8.971, 13.307], [2.126, 0.716, 7.332], [4.22, 0.215, 12.179], [2.673, 2.358, 11.7], [6.137, 9.443, 5.719], [9.521, 10.574, 11.738], [1.326, 7.275, 9.737], [2.991, 0.757, 11.307], [10.246, 3.452, 12.152], [4.064, 3.891, 10.101], [5.452, 5.758, 6.842], [8.087, 0.542, 11.197], [3.242, 7.932, 6.05], [4.287, 6.706, 6.235], [5.633, 8.91, 10.834], [4.372, 2.923, 6.244], [5.309, 5.519, 8.448], [2.559, 3.47, 10.473], [7.604, 7.343, 10.078], [2.751, 1.989, 14.506], [7.632, 5.768, 18.306], [1.862, 3.496, 21.786], [3.612, 4.911, 22.272], [1.342, 3.011, 13.474], [9.668, 1.085, 18.714], [3.611, 10.158, 22.285], [5.366, 6.023, 21.991], [5.2, 7.404, 19.814], [8.86, 3.493, 21.79], [0.111, 4.908, 22.272], [1.655, 5.822, 19.518], [2.198, 3.052, 16.675], [1.861, 0.771, 21.989], [8.946, 8.507, 19.666], [3.61, 8.784, 23.757], [1.795, 9.244, 19.389], [7.108, 3.535, 23.744], [3.636, 3.662, 15.332], [6.756, 4.421, 17.102], [8.862, 2.242, 23.374], [1.861, 8.744, 21.802], [3.608, 3.539, 23.742], [0.113, 10.156, 22.285], [4.648, 7.826, 15.809], [-0.118, 10.062, 20.139], [-0.189, 2.047, 17.08], [0.524, 4.043, 16.937], [3.055, 7.399, 19.102], [7.114, 4.908, 22.275], [0.111, 6.342, 23.802], [5.528, 5.995, 18.533], [3.612, 1.1, 23.802], [5.359, 3.498, 21.788], [5.359, 8.746, 21.802], [1.667, 3.895, 18.842], [5.106, 0.153, 15.686], [0.112, 1.098, 23.803], [0.114, 3.537, 23.742], [7.439, 4.629, 20.035], [1.862, 7.489, 23.381], [7.206, 10.081, 20.227], [7.117, 6.342, 23.805], [8.861, 0.765, 21.994], [5.364, 0.771, 21.991], [-0.098, 5.006, 20.289], [4.046, 1.927, 19.678], [3.53, 9.934, 20.224], [0.366, 7.655, 19.569], [8.863, 6.021, 21.987], [8.86, 8.742, 21.8], [3.612, 6.344, 23.801], [5.41, 0.142, 19.527], [7.11, 10.156, 22.287], [5.362, 2.246, 23.372], [-0.019, 2.367, 20.104], [2.056, 2.339, 19.91], [7.003, 2.051, 15.581], [1.516, 0.78, 18.711], [1.862, 2.247, 23.371], [3.553, 5.034, 20.198], [1.86, 6.023, 21.986], [7.309, 7.289, 19.853], [9.314, 4.505, 18.147], [2.914, 7.308, 16.929], [7.112, 1.097, 23.807], [8.863, 7.489, 23.381], [0.112, 8.784, 23.757], [5.364, 7.492, 23.383], [8.925, 9.771, 17.968], [7.107, 8.783, 23.758], [0.487, 4.148, 14.892], [1.659, 0.838, 16.256], [8.9, 8.668, 16.478], [8.705, 7.347, 17.642], [9.118, 3.661, 19.866], [3.674, 6.523, 13.798], [5.444, 4.242, 14.546], [0.511, 1.085, 13.73], [-0.098, 9.534, 15.856], [3.37, 5.603, 15.85], [5.716, 9.068, 15.265], [5.316, 3.688, 19.053], [6.19, 1.008, 17.964], [5.305, 8.897, 18.616], [8.172, 2.267, 19.215], [1.377, 6.014, 17.502], [9.484, 5.631, 13.499], [2.188, 9.168, 17.404], [9.72, 7.345, 15.113], [1.929, 7.798, 15.088], [5.429, 8.834, 13.501], [4.73, 2.603, 16.732], [6.875, 3.824, 15.446]]}, "notes_on_the_results": {"known_limit": "Where our DFT code holds a lanthanide's 4f shell in the core, it uses pslibrary's PAW files with an added f projector. That projector was set by agreement with VASP, so a repeat in VASP isn't wholly independent. "}, "run_times": ["melt and quench of 2 cells with the learned potential PET-MAD, 64 runs (166 atoms): 2,229 to 7,440 s each on 4 vCPUs (AMD EPYC, Intel Xeon).", "r²SCAN relaxation in our DFT code, 127 runs (166 atoms): 146 to 2,264 s each on 16 vCPUs (AMD EPYC, Intel Xeon).", "HSE06 single point in our DFT code, 4 runs (166 atoms): 524 to 1,050 s each on 16 vCPUs (AMD EPYC, Intel Xeon)."]}